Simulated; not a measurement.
{"formula": "Ba3CuSi2", "space_group": "Pnma", "property": "orbital make-up of the electronic states", "method": {"name": "r²SCAN, with Löwdin's projections of the states", "program": "our DFT code", "known_error": "In our tests on 61 crystals, our DFT code and VASP agreed within 0.05 eV on a centre and 1 point on a share nine times in ten, but another choice of orbitals often changes a share by 10 to 60% of itself, and typically moves a centre by 0.1 eV, or by 0.3 for an early metal's d and 0.7 for a metal's p."}, "notes": ["Our DFT code projects the states on free atoms' orbitals, made orthogonal by Löwdin's method, and our own script averages over energy, so counts and shares are approximate.", "A shell's centre is the mean energy of the middle 80% of its filled states, over all its element's atoms, and its marks are the means around their 10% and 90% points. Its count includes its share of the bonds, so a formally empty shell has one too.", "Energies are from the Fermi level, and states are counted down to −12 eV, or −17 for Ba 5p and Si 3p. A shell may have gaps between its marks, so its centre is a mean and needn't be a level. Weight in a distant band can pull a mark far out, and the centre too.", "Densities of states are of both spins, and are converged to about 5%, except beside narrow peaks and in dips. Those at the Fermi level are averaged over about 0.1 eV, so beside a steep edge they take in its tail.", "The rest of the states lies in shells that aren't named, such as most elements' outer s, or in no orbital, as between the atoms. Most metals' empty p shells aren't projected on, so their neighbours' counts and shares take in part of that weight.", "The empty d shell of Ba is projected on for the shares, and not for the counts.", "The d shell of Ba is wide enough to take in part of the neighbours' states, so its weight at the Fermi level can be too high.", "These states are calculated without spin–orbit coupling, which would split Ba 5p."], "structure": {"cell": {"a": 13.129, "b": 4.428, "c": 13.484}, "sites": [["Ba", "4c", 0.0667, 0.25, 0.1254], ["Ba", "4c", 0.1964, 0.25, 0.8012], ["Ba", "4c", 0.3862, 0.25, 0.057], ["Cu", "4c", 0.1353, 0.25, 0.3706], ["Si", "4c", 0.2916, 0.25, 0.4778], ["Si", "4c", 0.4458, 0.25, 0.8198]], "relaxed_in": "r²SCAN", "starting_structure": "a calculated one from the Alexandria database"}, "values": {"filled_shells": {"Ba 5p": {"electrons_per_atom": 6.0, "centre_eV": -13.72, "lower_mark_eV": -14.0, "upper_mark_eV": -13.4}, "Cu 3d": {"electrons_per_atom": 9.8, "centre_eV": -2.81, "lower_mark_eV": -3.1, "upper_mark_eV": -2.3}, "Si 3p": {"electrons_per_atom": 4.0, "centre_eV": -1.09, "lower_mark_eV": -3.4, "upper_mark_eV": -0.2}}, "states_at_the_fermi_level_per_eV_per_atom": 0.57, "mean_states_per_eV_per_atom_in_ranges_from_the_fermi_level": {"−1.5 to 0 eV": 0.91, "−0.3 to 0 eV": 1.07, "0 to 0.3 eV": 0.35, "0 to 1.5 eV": 0.68}, "shares_at_the_fermi_level_percent": {"Si 3p": 56, "Ba 5d": 30, "Cu 3d": 6, "the rest": 8}, "states_at_the_fermi_level_per_eV_per_atom_of_its_element": {"Ba 5d": 0.35, "Cu 3d": 0.22, "Si 3p": 0.97}}, "ground_state": {"method": "r²SCAN", "program": "our DFT code", "energy_above_hull_meV_per_atom": 100, "magnetic_order": "none"}, "notes_on_the_results": {"notes": ["Within 1.5 eV of the Fermi level the density of states, per eV and atom and averaged over about 0.1 eV, is highest (1.50) at +1.30 eV. Within 1.5 eV of the Fermi level it is lowest (0.24) at +0.30 eV."]}, "run_times": {"this_property": ["Our DFT code, r²SCAN single point with density of states, 2 runs (24 atoms, 72 k-points, 375-point k-mesh for the density of states): 2.9 to 3.0 min each on 16 vCPUs (Intel Xeon).", "Of these, the runs added for the analysis of the shells (methods run: r²SCAN) used 47 vCPU-minutes.", "Of these, the runs added for the analysis of the Fermi level (methods run: r²SCAN) used 48 vCPU-minutes.", "A calculation may also rest on runs that weren't added for it."]}}